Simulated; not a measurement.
{"formula": "K3Ag3HgCl8", "space_group": "R-3m", "property": "relaxed structure and formation energy", "method": {"name": "r²SCAN+rVV10", "program": "dft"}, "notes": ["A learned potential took the relaxation's first steps, and DFT finished it. No distortion of lower symmetry was looked for, except any that an order of spins or orbitals brings, so the crystal may be unstable against one.", "The values with spin–orbit coupling rest on a further run, with no atom moved. All the others leave it out.", "The hull is built from a list of measured and predicted phases of these elements, in the same method. Most of those were relaxed by a learned potential and then loosely by DFT, which in a few left the potential's cell as it was.", "In our tests the cohesive energies of 22 transition metals missed by 0.4 eV per atom on average, and a compound carries its elements' errors in proportion.", "A label such as Cl1 counts that element's sites, in the structure's order.", "The formation energy is relative to bcc K, fcc Ag, solid Hg and Cl₂ molecules.", "Our list of phases has no other structure of this formula, so none was compared.", "r²SCAN+rVV10 puts Cu's and Ag's filled d levels too high, so such a compound's gap is typically 1 to 2 eV too narrow, and can close."], "structure": {"cell": {"a": 8.08, "c": 20.839}, "sites": [["K", "9d", 0.5, 0, 0.5], ["Ag", "9e", 0.5, 0, 0], ["Hg", "3a", 0, 0, 0], ["Cl", "6c", 0, 0, 0.2613], ["Cl", "18h", 0.1628, 0.8372, 0.0699]], "relaxed_in": "r²SCAN+rVV10", "before_relaxation": {"source": "a calculated one from the Alexandria database", "space_group": "C2/m", "cell": {"a": 14.62, "b": 8.178, "c": 8.472, "beta": 123.96}, "sites": [["K", "2a", 0, 0, 0], ["K", "4e", 0.25, 0.25, 0], ["Ag", "2d", 0, 0.5, 0.5], ["Ag", "4f", 0.25, 0.25, 0.5], ["Hg", "2c", 0, 0, 0.5], ["Cl", "4i", 0.2317, 0, 0.7029], ["Cl", "4i", 0.2567, 0, 0.2855], ["Cl", "8j", 0.0061, 0.2435, 0.2894]]}}, "values": {"formation_energy_eV_per_atom": -1.327, "energy_above_hull_meV_per_atom": 40, "cohesive_energy_eV_per_atom": 2.89, "band_gap_eV": 2.19, "gap_is_direct": false, "least_direct_gap_eV": 2.28, "density_g_per_cm3": 3.91, "volume_Å3_per_atom": 26.18, "magnetic_order": "none", "formation_energy_with_spin_orbit_eV_per_atom": -1.323, "band_gap_with_spin_orbit_eV": 2.14, "least_direct_gap_with_spin_orbit_eV": 2.23, "dimensions_of_bonding": 3, "is_polar": false, "nearest_neighbours_Å": {"Hg–Cl": 2.7, "Ag–Cl": 2.77, "K–Cl": 3.05}, "neighbours": {"K": "6 Cl (2 at 3.05 and 4 at 3.06 Å) [KCl₆ octahedron, angles 80 to 100°]", "Ag": "6 Cl at 2.77 Å [AgCl₆ octahedron, angles 84 to 96°]", "Hg": "6 Cl at 2.70 Å [HgCl₆ octahedron, angles 86 to 94°]", "Cl1": "3 Ag at 2.77 Å and 3 K at 3.05 Å", "Cl2": "1 Hg at 2.70 Å, 2 Ag at 2.77 Å and 2 K at 3.06 Å"}, "lowest_mixture_of_other_formulas": [{"formula": "K4HgCl6", "space_group": "R-3c", "share_of_atoms": 0.489, "formation_energy_eV_per_atom": -1.914, "structure_is_by_analogy": true}, {"formula": "AgCl", "space_group": "Fm-3m", "share_of_atoms": 0.4, "formation_energy_eV_per_atom": -0.673, "structure_is_from": "the Materials Project"}, {"formula": "KHgCl3", "space_group": "Pnma", "share_of_atoms": 0.111, "formation_energy_eV_per_atom": -1.458, "structure_is_by_analogy": true}], "energy_above_that_mixture_meV_per_atom": 40}, "notes_on_the_results": {"notes": ["The crystal's relaxation began in space group C2/m with 15 atoms in the primitive cell, and ended within 0.03 Å of the higher symmetry of space group R-3m.", "Through its 6 Cl, Ag shares edges with 4 Ag and 2 Hg. Through its 6 Cl, Hg shares edges with 6 Ag. That count leaves out K.", "No moments survive from a start with parallel spins.", "The band gap is indirect, from the zone-boundary point k = (0, 0, 1.5) to Γ. The least direct gap lies at Γ. Here k is in the reciprocal axes of the conventional cell."], "on_the_method": {"known_error": "On compounds with a large volume per atom in our tests, it missed measured formation enthalpies by 0.06 eV per atom and volumes by 1.7% on average. Its competing phases and elements may have used any of our builds. Put on one zero, their energies agreed within 0.13 meV per atom in nine of ten, but about one magnetic run in fifty ended in another state."}}, "run_times": {"relaxation_and_ground_state": ["The learned potential PET-MAD, first guess at the structure, which DFT may not use (15 atoms): 13 s on 4 vCPUs (AMD EPYC).", "r²SCAN+rVV10 single point, 2 runs (15 atoms): 20 s (3×3×3 k-mesh, spin-polarised) and 20 s (16 k-points) on 4 vCPUs (Intel Xeon).", "r²SCAN+rVV10 relaxation, 2 runs (15 atoms): 6 s (3×3×3 k-mesh, 6 steps) and 28 s (120 k-points, 2 steps) on 16 vCPUs.", "r²SCAN+rVV10 single point with band energies, 2 runs (15 atoms, 3×3×3 k-mesh): 14 s (bands at 21 k-points) and 17 s (bands at 73 k-points) on 16 vCPUs (Intel Xeon).", "r²SCAN+rVV10+SOC single point with band energies (15 atoms, 16 k-points, bands at 12 k-points): 20 s on 16 vCPUs (Intel Xeon).", "Together these used 26 vCPU-minutes."]}}